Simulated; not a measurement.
{"formula": "GdPd3", "space_group": "Pm-3m", "property": "relaxed structure and ground state", "method": {"name": "rev-vdW-DF2", "program": "VASP 6.6.1", "in_general": "The crystal is relaxed with density functional theory in VASP, a plane-wave PAW code, using rev-vdW-DF2, a nonlocal van der Waals functional, with spin. DFT starts from a learned potential's guess (PET-MAD or PET-OMat) where that lies near the starting structure, and from the starting structure too where the guess goes far. A few collinear magnetic orders are tried wherever a moment survives, and the relaxation keeps the starting symmetry unless such an order lowers it. All this is at 0 K, for perfectly ordered crystals, without zero-point energy, spin–orbit coupling or a Hubbard U. VASP gives the energies, forces and stresses, and our own optimiser moves the atoms and the cell, with the stress corrected for the finite cutoff."}, "caution": "Some of these results are doubtful; see the notes after them.", "structure": {"cell": {"a": 4.113}, "sites": [["Gd", "1a", 0, 0, 0], ["Pd", "3c", 0, 0.5, 0.5]], "relaxed_in": "rev-vdW-DF2", "starting_structure": "a measured one from the Crystallography Open Database", "before_relaxation": {"space_group": "Pm-3m", "cell": {"a": 4.08}, "sites": [["Gd", "1a", 0, 0, 0], ["Pd", "3c", 0, 0.5, 0.5]]}}, "values": {"volume_Å3_per_atom": 17.39, "density_g_per_cm3": 11.37, "formation_energy_eV_per_atom": -0.869, "band_gap_eV": 0.0, "magnetic_order": "antiferromagnetic", "net_spin_moment_μB_per_formula_unit": 0.0, "largest_atomic_spin_moment_μB": 6.93}, "measured": ["Measured at an unlisted temperature: a = 4.080 Å (Pramana, Journal of Physics 22, 329, 1984; COD 1522422). The relaxed volume is 2.5% larger."], "notes_on_the_results": {"notes": ["Relaxed GdPd₃: space group Pm-3m, 4 atoms in the primitive cell, 17.39 Å³ per atom, 11.37 g/cm³", "Neighbours: Gd has 12 Pd at 2.91 Å [cuboctahedron]. Pd has 4 Gd at 2.91 Å and 8 Pd at 2.91 Å [cuboctahedron].", "Formation energy: −0.869 eV per atom, from hcp Gd (space group P6_3/mmc, antiferromagnetic in rev-vdW-DF2, unlike the real metal) and fcc Pd (space group Fm-3m, ferromagnetic in rev-vdW-DF2, unlike the real metal).", "Magnetism: undecided, since the lowest states are too close to rank with confidence. One has a net moment of 7.1 μB per formula unit, and the results here are for another, which is antiferromagnetic, with no net moment. Spins are opposed in all of the Gd–Gd pairs at 4.11 Å and in none at 5.82 Å. The spins form alternating (111) layers, 2.4 Å apart. The moments within atomic spheres, whose radii are about 0.4 of each atom's shortest bond and so grow with it, are Gd ±6.93 μB.", "This is the lowest state found from four collinear starts. On the structure relaxed from parallel spins, rougher runs with fewer k-points give the states these energies in meV per Gd, by the share of Gd–Gd pairs that are opposed: this order (all at 4.11 Å), −2.0; 2/3 at 4.11 Å, −0.1; parallel, 0; 1/3 at 4.11 Å, +1.2. With the full k-points, and relaxed only where that promised a gain, this state lies 3.0 meV per Gd below parallel spins. Relaxing this order promised next to no gain, so its structure is the one to which the parallel start relaxed.", "Band gap (rev-vdW-DF2): none, so it is a metal. The density of states at the Fermi level, averaged over about 0.1 eV, is 0.34 per eV per atom."]}, "run_times": {"this_calculation": ["VASP, rev-vdW-DF2 single point, 7 runs (spin-polarised): from 33 s (4 atoms, 54 k-points, light settings) to 11 min (8 atoms, 9×9×9 k-mesh) on 16 vCPUs, summing to 20 min.", "The learned potential PET-OMat, finite-difference Hessian to precondition DFT's relaxation, 2 runs (4 atoms): 9 to 10 s each on 4 vCPUs (AMD EPYC).", "VASP, rev-vdW-DF2 relaxation, 2 runs (4 atoms, spin-polarised, 3 steps): 2.8 min (7×7×7 k-mesh) and 8.7 min (1,458 k-points) on 16 vCPUs.", "VASP, rev-vdW-DF2 single point with band energies (8 atoms, 9×9×9 k-mesh, bands at 47 k-points, spin-polarised): 6.0 min on 16 vCPUs (AMD EPYC).", "Together these used 10 vCPU-hours."]}}